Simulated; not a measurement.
{"formula": "Nb2Cr4Si5", "space_group": "Ibam", "property": "altermagnetism and spin splitting", "method": {"name": "r²SCAN", "program": "dft", "known_error": "Its classing of a given order agreed with a second analysis for all 137 antiferromagnets in our tests, so it is as sure as the calculated order and structure."}, "notes": ["The remaining notes are on the crystal's structure and ground state.", "r²SCAN can give a metal moments that are too large, or that the real one lacks, and can choose the wrong order."], "caution": "The crystal's structure or ground state is in some doubt; see the notes after the results.", "structure": {"cell": {"a": 7.502, "b": 15.818, "c": 4.86}, "sites": [["Nb", "8j", 0.1211, 0.1423, 0], ["Cr", "8g", 0, 0.3085, 0.25], ["Cr", "8j", 0.2445, 0.4388, 0], ["Si", "4a", 0, 0, 0.25], ["Si", "8j", 0.0786, 0.564, 0], ["Si", "8j", 0.2065, 0.7876, 0]], "relaxed_in": "r²SCAN", "starting_structure": "a calculated one from the Materials Project"}, "values": {"is_altermagnet": false, "largest_spin_moment_within_a_sphere_μB": 1.73, "best_other_order_less_best_altermagnet_meV_per_magnetic_atom": -25}, "ground_state": {"method": "r²SCAN", "program": "dft", "energy_above_hull_meV_per_atom": 0, "magnetic_order": "antiferromagnetic"}, "notes_on_the_results": {"notes": ["In the calculated order, spins are opposed in all of the Cr1–Cr1 pairs at 2.43 Å and in half of the Cr1–Cr2 pairs at 3.01 Å. An element's sites are numbered as they come in the structure. The real crystal's pattern can be another.", "It isn't an altermagnet, since an inversion takes one spin's atoms to the other's, which makes the two spins' bands the same at every k-point. Of the orders that were searched, the best altermagnet lies 25 meV per Cr higher. That compares the best order of each sort on the structure and k-points of the search's rougher runs, and so leaves out what each gains by relaxing.", "The remaining notes are on the crystal's structure and ground state.", "One compound that might be among its lowest competing phases, Nb₃Cr₈Si₈ (from the Materials Project, space group Pnma, with 76 atoms in its primitive cell), went uncalculated, so the energy above the hull may be too low.", "In its magnetic order, a distortion strains the crystal by up to 0.2% and shifts atoms by up to 0.04 Å, which is averaged out in the structure that is given."]}}